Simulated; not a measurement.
{"material": "amorphous SiO₂/largely crystalline HfO₂ with an oxide layer of 75% Be and 25% Th", "family": "dipole layers between amorphous silica and largely crystalline hafnia", "design": {"dopant": "Be", "codopant": "Th", "share": 25}, "added_cations_1e14_per_cm2": {"Be": 5.44, "Th": 1.81}, "method": "Learned potentials made this structure. NEP89 quenched the two films, and PET-MAD relaxed them, and then, with every mass set to 25 u, melted the middle of the stack at 5000 K, held it at 3200 K for 4.5 ps, cooled it to 1400 K in 9 ps and then to 100 K, and relaxed it. r²SCAN at 500 eV (PAW, Γ point, dipole correction) then relaxed it for up to 12 steps, towards 0.12 eV/Å. Atoms tagged 0 stayed where the potentials put them, and those tagged 2 moved as one body. The undoped stacks' and crystalline oxides' values were calculated beforehand in the DFT code, with the same PAW files. A threshold shift is the vacuum step of a blank, which is the same stack with a layer of HfO₂, less this stack's.", "check_against_measurements": "This method missed its check: for six elements, differences between mean shifts were 0.32 V off, where 0.25 was allowed and predicting no change gives 0.44. That supports a large change's direction, and not its size. The other quantities are unchecked. No measured shift was compared for Be. No measured shift was compared for Th.", "limits": "There is no silicon channel, gate metal or fixed charge, and the layer was put at the interface by hand. The potentials have no explicit long-range electrostatics. PET-MAD's energies favour large dipoles more than r²SCAN's do, so it probably exaggerates differences between layers. The slab's free faces can set its gap. The melt's height is fixed by an assumed volume for each oxide, which the added thickness mostly repeats.", "note": "This is one small glass. Its step scatters from glass to glass by 0.6 to 1.2 V, depending on the layer, so only the mean of many is a prediction. A state's shares are as the DFT code divides it among the atoms, and another division would give other shares.", "zero_of_the_shifts": "The blank only adds HfO₂ to HfO₂, which should shift nothing, yet its vacuum step lies 0.26 ± 0.05 V from that of the stack with no layer, for an unknown cause. So the zero of these shifts is unsure by about that much, and those from the blank were mostly more negative than the measured ones. This layer's mean shift is negative from the blank and positive from the stack with no layer, so the calculation doesn't show which way it moves a threshold.", "threshold_shift_of_all_cells_V": {"mean": -0.109, "standard_error": 0.065, "cells": 127, "mean_from_the_stack_with_no_layer": 0.157}, "r2SCAN": {"vacuum_step_hafnia_less_silica_eV": -1.273, "slab_gap_eV": 4.229, "highest_filled_state_shares": {"Si": 0.0, "O": 0.95, "Hf": 0.05, "Th": 0.0, "Be": 0.0}, "lowest_empty_state_shares": {"Si": 0.02, "O": 0.26, "Hf": 0.08, "Th": 0.62, "Be": 0.01}, "threshold_shift_V": -1.129, "largest_force_left_eV_per_angstrom": 0.066, "dopants": {"Be": {"effective_coordination_number": 3.04, "oxygen_bond_angstrom": 1.566, "share_of_its_oxygens_on_Si": 0.44, "share_of_its_oxygens_on_Hf": 0.62}, "Th": {"effective_coordination_number": 4.38, "oxygen_bond_angstrom": 2.281, "share_of_its_oxygens_on_Si": 0.6, "share_of_its_oxygens_on_Hf": 0.8}}, "Si_O_Si_bridges": 39, "oxygens_on_one_Si": 18, "O_O_bonds": 0}, "structure_from_the_learned_potentials": {"cell_angstrom": [10.5, 10.5, 28.0], "elements": "Si O O O O O Si Si Si O O Si O O O O Si O Si O O Si Si O O O Si O O Si O O Si Si O Si O Si O O Si Si Si O O O O O Si O O O O O O O O O Si O O O Si O Si O Si O O O Si O Hf Hf Hf O O O O O O O O O O O O Hf Hf Hf O O Hf Hf Hf O Hf Hf O Hf Hf O O O O O Hf O O O Hf Hf O Hf O O O Hf O Hf O O O O O O O O Hf O O O O O O Hf Hf Hf O Hf O O O O O O Th Th O Be O Be Be Be Be Be O O O O O O", "tags": "111000101110100101011000000101000111100011001001010100101011011010010101222211222112211111121122212121211122111121112212211112222212212122211122111111111111111111", "positions_angstrom": [[3.662, 7.838, 13.63], [8.927, 5.375, 9.854], [5.06, 9.871, 10.259], [1.648, 9.165, 5.592], [3.771, 7.743, 5.214], [7.476, 1.032, 5.855], [4.256, 3.585, 12.417], [8.667, 5.42, 8.268], [7.658, 5.404, 10.869], [1.206, 0.386, 12.675], [6.752, 4.143, 10.33], [5.131, 8.196, 6.001], [1.986, 0.778, 15.167], [7.151, 5.95, 8.148], [3.136, 3.356, 7.157], [9.264, 8.26, 11.522], [9.757, 3.975, 6.245], [7.05, 6.931, 10.96], [4.71, 3.02, 7.129], [4.276, 2.698, 13.769], [1.706, 4.141, 9.492], [0.182, 9.459, 6.208], [2.316, 7.725, 5.91], [6.136, 0.165, 7.877], [9.752, 8.157, 5.87], [8.655, 4.036, 7.434], [6.038, 0.501, 6.317], [0.368, 2.346, 16.817], [9.465, 2.635, 5.44], [1.315, 3.977, 11.102], [4.958, 1.707, 6.191], [1.26, 6.576, 5.491], [10.224, 6.617, 6.055], [3.893, 8.865, 10.822], [3.795, 5.048, 15.948], [5.953, 2.76, 10.044], [4.343, 8.115, 12.184], [5.891, 5.716, 7.159], [1.317, 1.88, 8.458], [0.708, 3.971, 6.962], [6.361, 10.377, 9.433], [2.974, 5.684, 17.228], [0.189, 0.71, 8.617], [9.818, 6.382, 7.627], [9.168, 0.706, 12.771], [0.458, 9.828, 7.784], [9.933, 0.17, 5.492], [6.811, 1.346, 10.118], [9.016, 1.282, 6.208], [0.424, 2.608, 11.432], [6.062, 6.858, 5.985], [2.56, 9.681, 10.906], [9.345, 1.273, 7.829], [4.539, 5.926, 8.05], [3.676, 7.579, 9.868], [2.402, 7.455, 7.52], [0.533, 5.206, 11.722], [9.585, 5.311, 5.317], [0.031, 1.621, 12.665], [5.101, 4.938, 12.554], [4.741, 8.423, 7.572], [7.207, 9.484, 12.264], [1.795, 10.11, 14.131], [5.104, 2.772, 8.673], [7.722, 8.456, 11.07], [5.697, 9.625, 5.494], [1.774, 3.389, 8.028], [0.913, 4.624, 15.294], [5.662, 4.224, 6.559], [7.905, 3.026, 14.029], [3.788, 7.325, 8.327], [7.504, 9.251, 9.663], [4.311, 4.637, 22.346], [7.811, 9.89, 22.365], [6.061, 1.973, 21.25], [7.811, 0.858, 20.972], [2.546, 7.662, 19.17], [5.287, 8.242, 16.7], [6.062, 8.595, 22.734], [4.312, 3.384, 20.762], [7.814, 8.639, 20.779], [9.944, 6.83, 13.584], [8.854, 10.284, 15.604], [6.059, 5.784, 22.779], [6.058, 0.539, 22.786], [2.396, 2.039, 19.13], [6.148, 2.105, 19.073], [0.849, 6.587, 15.016], [4.409, 8.307, 18.596], [9.316, 8.905, 13.411], [6.268, 7.796, 19.183], [4.311, 0.857, 20.964], [5.58, 6.238, 16.378], [9.559, 3.365, 15.45], [4.31, 9.891, 22.361], [0.81, 0.858, 20.965], [0.811, 4.639, 22.352], [7.752, 3.243, 18.54], [4.313, 8.637, 20.778], [7.127, 9.202, 16.011], [7.809, 4.637, 22.35], [8.316, 5.096, 12.343], [2.561, 0.541, 22.782], [2.745, 3.783, 11.887], [2.128, 7.001, 16.754], [6.99, 4.925, 17.711], [2.562, 7.227, 21.259], [9.557, 3.345, 22.725], [9.5, 1.937, 19.094], [8.287, 2.363, 16.796], [4.255, 1.596, 18.498], [0.768, 8.074, 18.304], [9.564, 8.598, 22.735], [8.802, 6.112, 17.607], [9.573, 4.429, 18.382], [4.329, 6.202, 18.008], [7.811, 6.113, 20.966], [9.56, 1.976, 21.254], [4.068, 2.349, 16.774], [9.562, 7.228, 21.26], [2.563, 5.786, 22.78], [0.446, 9.916, 17.877], [4.214, 10.205, 18.23], [9.531, 7.311, 19.109], [7.862, 9.724, 17.984], [2.562, 3.346, 22.717], [0.806, 3.385, 20.768], [9.562, 0.54, 22.786], [2.561, 1.974, 21.248], [7.81, 3.385, 20.765], [0.186, 2.498, 14.009], [9.561, 5.786, 22.78], [0.812, 6.11, 20.966], [7.881, 8.051, 14.441], [0.811, 8.636, 20.778], [9.426, 0.554, 17.36], [0.811, 9.892, 22.361], [6.062, 7.228, 21.258], [6.06, 3.343, 22.719], [0.77, 3.209, 18.632], [8.955, 5.283, 15.618], [4.89, 7.07, 14.415], [4.312, 6.11, 20.961], [2.561, 8.598, 22.732], [7.443, 7.129, 16.51], [0.15, 0.288, 10.16], [6.838, 1.11, 13.138], [2.592, 2.894, 15.3], [0.619, 9.014, 14.374], [9.862, 5.795, 12.423], [3.212, 9.345, 14.053], [7.982, 6.508, 15.006], [1.291, 10.38, 11.053], [7.473, 8.796, 19.22], [5.533, 5.917, 13.6], [7.57, 4.474, 13.627], [6.756, 5.524, 14.494], [2.043, 4.602, 17.97], [5.083, 2.545, 11.412], [6.238, 0.045, 14.815], [2.389, 6.877, 13.794], [10.223, 7.273, 16.683]]}, "structure_after_r2SCAN": {"cell_angstrom": [10.5, 10.5, 28.0], "elements": "Si O O O O O Si Si Si O O Si O O O O Si O Si O O Si Si O O O Si O O Si O O Si Si O Si O Si O O Si Si Si O O O O O Si O O O O O O O O O Si O O O Si O Si O Si O O O Si O Hf Hf Hf O O O O O O O O O O O O Hf Hf Hf O O Hf Hf Hf O Hf Hf O Hf Hf O O O O O Hf O O O Hf Hf O Hf O O O Hf O Hf O O O O O O O O Hf O O O O O O Hf Hf Hf O Hf O O O O O O Th Th O Be O Be Be Be Be Be O O O O O O", "tags": "111000101110100101011000000101000111100011001001010100101011011010010101222211222112211111121122212121211122111121112212211112222212212122211122111111111111111111", "positions_angstrom": [[3.579, 7.928, 13.586], [8.913, 5.386, 9.853], [4.996, 9.93, 10.222], [1.648, 9.165, 5.592], [3.771, 7.743, 5.214], [7.476, 1.032, 5.855], [4.185, 3.652, 12.389], [8.667, 5.42, 8.268], [7.635, 5.452, 10.854], [1.155, 0.478, 12.639], [6.739, 4.167, 10.351], [5.131, 8.196, 6.001], [1.921, 0.889, 15.126], [7.151, 5.95, 8.148], [3.136, 3.356, 7.157], [9.223, 8.336, 11.486], [9.757, 3.975, 6.245], [7.018, 6.974, 10.926], [4.71, 3.02, 7.129], [4.292, 2.803, 13.759], [1.714, 4.151, 9.49], [0.182, 9.459, 6.208], [2.316, 7.725, 5.91], [6.136, 0.165, 7.877], [9.752, 8.157, 5.87], [8.655, 4.036, 7.434], [6.038, 0.501, 6.317], [0.256, 2.464, 16.732], [9.465, 2.635, 5.44], [1.253, 4.016, 11.082], [4.958, 1.707, 6.191], [1.26, 6.576, 5.491], [10.224, 6.617, 6.055], [3.842, 8.914, 10.789], [3.629, 5.16, 15.897], [5.93, 2.796, 10.048], [4.31, 8.215, 12.169], [5.891, 5.716, 7.159], [1.317, 1.88, 8.458], [0.708, 3.971, 6.962], [6.324, 10.414, 9.437], [2.828, 5.818, 17.176], [0.189, 0.71, 8.617], [9.818, 6.382, 7.627], [9.103, 0.779, 12.719], [0.458, 9.828, 7.784], [9.933, 0.17, 5.492], [6.766, 1.375, 10.148], [9.016, 1.282, 6.208], [0.308, 2.677, 11.367], [6.062, 6.858, 5.985], [2.5, 9.709, 10.876], [9.345, 1.273, 7.829], [4.539, 5.926, 8.05], [3.668, 7.602, 9.864], [2.402, 7.455, 7.52], [0.505, 5.275, 11.681], [9.585, 5.311, 5.317], [-0.043, 1.692, 12.612], [4.94, 5.058, 12.465], [4.741, 8.423, 7.572], [7.161, 9.537, 12.242], [1.718, 10.211, 14.105], [5.104, 2.772, 8.673], [7.678, 8.506, 11.054], [5.697, 9.625, 5.494], [1.774, 3.389, 8.028], [0.798, 4.729, 15.208], [5.662, 4.224, 6.559], [7.843, 3.124, 13.971], [3.788, 7.325, 8.327], [7.456, 9.283, 9.644], [4.159, 4.803, 22.259], [7.659, 10.056, 22.278], [5.909, 2.139, 21.163], [7.659, 1.024, 20.885], [2.396, 7.821, 19.084], [5.154, 8.339, 16.629], [5.911, 8.761, 22.647], [4.16, 3.55, 20.674], [7.663, 8.805, 20.692], [9.897, 6.947, 13.515], [8.695, 10.413, 15.491], [5.907, 5.95, 22.692], [5.906, 0.704, 22.699], [2.251, 2.185, 19.051], [6.007, 2.254, 18.994], [0.768, 6.697, 14.951], [4.261, 8.454, 18.504], [9.23, 8.999, 13.376], [6.122, 7.943, 19.095], [4.159, 1.023, 20.877], [5.442, 6.316, 16.342], [9.475, 3.481, 15.378], [4.159, 10.057, 22.274], [0.659, 1.024, 20.878], [0.659, 4.804, 22.265], [7.61, 3.368, 18.45], [4.161, 8.802, 20.691], [6.981, 9.283, 15.941], [7.658, 4.803, 22.263], [8.299, 5.18, 12.329], [2.409, 0.707, 22.695], [2.627, 3.741, 11.955], [2.02, 7.154, 16.675], [6.842, 5.041, 17.636], [2.411, 7.393, 21.172], [9.406, 3.511, 22.638], [9.356, 2.059, 19.006], [8.159, 2.486, 16.714], [4.114, 1.744, 18.438], [0.621, 8.219, 18.218], [9.412, 8.763, 22.648], [8.678, 6.236, 17.528], [9.429, 4.555, 18.306], [4.184, 6.32, 17.958], [7.66, 6.278, 20.879], [9.408, 2.142, 21.167], [3.937, 2.514, 16.727], [9.411, 7.394, 21.173], [2.411, 5.952, 22.692], [0.289, 10.05, 17.776], [4.114, 10.356, 18.149], [9.375, 7.468, 19.017], [7.722, 9.856, 17.899], [2.41, 3.511, 22.63], [0.654, 3.551, 20.681], [9.41, 0.706, 22.699], [2.409, 2.14, 21.161], [7.659, 3.551, 20.678], [0.106, 2.572, 13.953], [9.409, 5.951, 22.693], [0.661, 6.276, 20.878], [7.795, 8.13, 14.391], [0.66, 8.802, 20.691], [9.264, 0.674, 17.262], [0.659, 10.058, 22.274], [5.91, 7.394, 21.171], [5.908, 3.509, 22.632], [0.624, 3.324, 18.548], [8.818, 5.39, 15.522], [4.786, 7.145, 14.379], [4.16, 6.276, 20.874], [2.409, 8.764, 22.645], [7.297, 7.219, 16.438], [0.106, 0.314, 10.157], [6.773, 1.186, 13.146], [2.5, 3.016, 15.204], [0.531, 9.134, 14.359], [9.842, 5.9, 12.374], [3.125, 9.43, 14.019], [7.825, 6.607, 14.958], [1.243, 10.419, 11.052], [7.324, 8.935, 19.138], [5.414, 5.998, 13.536], [7.532, 4.585, 13.613], [6.639, 5.607, 14.406], [1.864, 4.769, 17.919], [4.992, 2.623, 11.366], [6.068, 0.097, 14.762], [2.299, 6.974, 13.714], [10.101, 7.371, 16.606]]}, "run_times": ["melt and quench of 2 cells with the learned potential PET-MAD, 64 runs (162 atoms): 2,350 to 7,315 s each on 4 vCPUs (AMD EPYC, Intel Xeon).", "r²SCAN relaxation, 128 runs (162 atoms): 141 to 1,270 s each on 16 vCPUs (AMD EPYC, Intel Xeon).", "HSE06 single point, 4 runs (162 atoms): 645 to 1,052 s each on 16 vCPUs (AMD EPYC, Intel Xeon)."]}